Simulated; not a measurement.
{"property": "capture of carriers at a defect's level", "host": "wurtzite AlN", "formula": "AlN", "space_group": "P6_3mc", "defect": "Ag on a site of Al", "symbol": "Ag_Al", "level": "(0/-1)", "series": ["Capture at the levels of Ag_Al in wurtzite AlN", "Capture at the (0/-1) level of Ag_Al in wurtzite AlN, alone and with a neighbouring defect", "Capture at the (0/-1) level of defects on a site of Al in wurtzite AlN", "Capture at the (0/-1) level of Ag on a cation's site, in several hosts"], "method": "Every value is calculated by DFT, and not measured, in our plane-wave PAW DFT code. Each is under its method's name: the screened hybrid HSE06; DD-r²SCAN, which is r²SCAN with a share of 1/ε∞ = 0.236 of unscreened exact exchange; the middle-range hybrid HISS; or plain r²SCAN, whose gap is too narrow. The cell has 160 sites, on r²SCAN's lattice, with one mean-value k-point and smooth cutoffs centred on 480 eV (HSE06 and HISS) and 510 eV (DD-r²SCAN and r²SCAN). Each charge's start came from a search of many sites, shapes and spins in r²SCAN and HSE06. HSE06 relaxed those starts. To find two states that a downhill path joins, one charge's structure is then given the other charge and relaxed. Each method relaxed both states at those spins, and followed each along the line through the minima, with closed shells kept unpolarised. Lower electronic states were searched for at both minima's structures, and not at the other points. The points take a looser SCF tolerance than the default, which moved a test's energy by under 0.2 meV. Where the carrier leaves its orbital on the defect, the difference of the two curves is extended as a straight line. Levels have Kumagai and Oba's correction (Phys. Rev. B 89, 195205), and count from that method's own band edges. The ions beyond the cell are added, as a second vibration that a point charge displaces, to the relaxation energies, Huang–Rhys factors, light, barriers and cross-sections. Cross-sections follow Alkauskas, Yan and Van de Walle (Phys. Rev. B 90, 075202), on each method's anharmonic curves. All take HSE06's electron–phonon coupling with the bands within 26 meV of the edge, uncorrected for the cell's charge, and a point charge's Sommerfeld factor at HSE06's harmonic mean mass. That analysis is by our own code. There is no spin–orbit coupling, dispersion term, vibrational entropy or narrowing of the gap by vibrations.", "lab_check": {"result": "This kind missed most of the marks that were set before it was compared with measurements. Only its levels passed. The figures are HSE06's, mostly for Si, Ge and GaN, and no gate oxide or silicon nitride was checked.", "levels": "Passed in HSE06 and DD-r²SCAN, and missed in the other two. 55 of 57 were found, and missed by 0.13 eV on average (10% of the gap), and by up to 0.67. DD-r²SCAN's missed by 0.13, HISS's by 0.18 and r²SCAN's by 0.28. Differences within a host missed by 0.14 eV, which is 90% of their mean size, though those over 0.2 eV had the right sign in 93% of pairs. The only three in oxides (Ga₂O₃ and ZnO) were all about 0.4 eV too shallow (34 to 71% of their depth). HSE06's gaps of GaN and AlN are 8% too narrow, and the other hybrids' 5 to 16% too wide. Oxides' gaps may be further off.", "relaxation_energies": "Missed. 20 were too large by 0.17 eV on average (53% of the measured mean), as an offset and not a factor, and the other hybrids' were larger still. In GaN about 0.07 eV of that comes from how the measured ones are defined. Changes within a host were good to 28%, and those over 0.1 eV had the right sign in 96% of pairs. Ten phonon energies were 37% too low, largely as they leave out the ions beyond the cell.", "light": "Missed. All 16 energies were too low, by 0.45 eV on average (17%; DD-r²SCAN's missed by 12% and HISS's by 11%) and by up to 1.3 in ZnO, though changes over 0.2 eV within a host all had the right sign. Ten widths in GaN were within 11% on average, but their order was unreliable.", "cross_sections": "Missed badly. 30 of 44 got a value. The 16 that release under three times their relaxation energy were off by a median factor of 10, and by up to 10⁵. The other 14 were off by a median factor of about 6,000, and by up to 10¹⁰ or more, nearly all too low, as were all 7 at attractive centres.", "barriers": "Missed. The cross-sections' own had a value for only 11, which missed by 0.02 eV on average, or as much as their size. Of the 16 classical barriers on the curves, 8 were under 0.1 eV, and the rest were 0.12 to 2.3 eV. So a high barrier or a small cross-section here doesn't show that the real capture is slow."}, "known_error": "A random sample, of 69 levels of 25 defects, was repeated in HSE06 in a cell about twice as large, at one k-point. In gaps over 2 eV the levels moved by 0.3% of the gap on average, the relaxation energies by 1.5% of their mean and the barriers by 5% of theirs. In narrower gaps those were 1.3%, 7% and 27%, the last mostly in a few cases. Cross-sections typically moved under twofold, but at worst by over 10⁵ (in Ge). By the later, fuller set of those repeats, about one in nine distances between the minima, and one in seven Huang–Rhys factors, moved by 10% or more. Searching 26 crossings in all coordinates changed their barriers by about 20% of their mean, and lowered 5 by over 0.1 eV. In a small cell, VASP's HSE06 repeated 172 sums of the two relaxation energies to 0.3% of their mean in the wider gaps, and to 0.5% in the narrower. In one more it ended in another electronic state, and was 55% higher. A barrier that rests on an extended curve is rough. Searching 47 defects again, with three times the random moves, found a state that was over 0.1 eV lower at 5 of their 154 stable charges (3%), all in oxides.", "definitions": "Q is the mass-weighted distance along the straight line from the higher charge's minimum (x = 0) to the lower's (x = 1). A charge's relaxation energy is its energy at the other's structure above its own minimum. Its phonon energy is from the cell's curvature along Q about that minimum, and its Huang–Rhys factor counts the phonons in its relaxation. A barrier on the curves is the least classical energy at which the two states meet, with the carrier at its band's edge. Tunnelling or a crossing off the line can make a real activation energy far lower, and a repulsive centre's field adds to it. Marcus's is (released − λ)²/4λ, for the mean relaxation energy λ, where the two are within twofold. A capture is inverted if it releases more than the final charge's relaxation energy. Light's energies are vertical ones, between the level and that band's edge. They're given where they lie in the gap and both charges keep the carrier on the defect, and don't show that it glows. A width is at half height, for a Gaussian. It takes one vibration along the line for all those in the cell, and so is narrower than they would give wherever soft and stiff ones both take part. A cross-section is for direct capture by many phonons alone, into one final structure, and is the coefficient over √(3kT/m), with the density-of-states mass. It leaves out capture through excited or hydrogen-like states, other vibrations, Auger capture and light, so a real one can be far larger. The carrier is taken to be in its band, though many oxides trap holes by themselves. A host's atom between the sites, with an empty site beside it, has sometimes just swung aside by about 1 Å, with its bonds whole. A small v is a vacancy.", "band_gap_eV": {"HSE06": 5.59, "DD-r²SCAN": 6.65, "HISS": 6.62, "r²SCAN": 4.91}, "level_above_valence_band_eV": {"HSE06": 1.72, "DD-r²SCAN": 2.2, "HISS": 2.06, "r²SCAN": 1.34}, "distance_between_the_minima_u½Å": {"HSE06": 1.01, "DD-r²SCAN": 1.02, "HISS": 1.05, "r²SCAN": 1.07}, "longest_move_of_an_atom_Å": {"HSE06": 0.07, "DD-r²SCAN": 0.06, "HISS": 0.06, "r²SCAN": 0.07}, "part_of_each_relaxation_energy_from_ions_beyond_the_cell_eV": 0.2, "states": [{"charge": 0, "net_spin_μB": 2, "structure_in_HSE06": "One Ag lies on a 4-fold site of Al, with 4 N at 2.13 to 2.16 Å.", "relaxation_energy_eV": {"HSE06": 0.5, "DD-r²SCAN": 0.53, "HISS": 0.55, "r²SCAN": 0.46}, "phonon_energy_meV": {"HSE06": 50, "DD-r²SCAN": 51, "HISS": 51, "r²SCAN": 44}, "Huang_Rhys_factor": {"HSE06": 7.8, "DD-r²SCAN": 8.2, "HISS": 8.6, "r²SCAN": 7.7}}, {"charge": -1, "net_spin_μB": 1, "structure_in_HSE06": "One Ag lies on a 4-fold site of Al, with 4 N at 2.14 to 2.18 Å.", "relaxation_energy_eV": {"HSE06": 0.53, "DD-r²SCAN": 0.55, "HISS": 0.58, "r²SCAN": 0.49}, "phonon_energy_meV": {"HSE06": 52, "DD-r²SCAN": 54, "HISS": 54, "r²SCAN": 47}, "Huang_Rhys_factor": {"HSE06": 8.0, "DD-r²SCAN": 8.3, "HISS": 8.7, "r²SCAN": 8.0}}], "electron_capture": {"reaction": "Ag_Al(0) + e⁻ → Ag_Al(-1)", "centre": "neutral", "energy_released_eV": {"HSE06": 3.88, "DD-r²SCAN": 4.45, "HISS": 4.55, "r²SCAN": 3.57}, "barrier_rests_on_an_extended_curve_in": "HSE06, DD-r²SCAN, HISS and r²SCAN", "barrier_on_the_curves_eV": {"HSE06": "over 2.5", "DD-r²SCAN": "over 2.5", "HISS": "over 2.5", "r²SCAN": "over 2.5"}, "Marcus's_barrier_eV": {"HSE06": "over 2.5", "DD-r²SCAN": "over 2.5", "HISS": "over 2.5", "r²SCAN": "over 2.5"}, "emitted_light_eV": {"HSE06": 3.35, "DD-r²SCAN": 3.89, "HISS": 3.98, "r²SCAN": 3.08}, "its_width_at_0_K_eV": {"HSE06": 0.47, "DD-r²SCAN": 0.48, "HISS": 0.49, "r²SCAN": 0.45}, "absorbed_light_that_frees_the_carrier_eV": {"HSE06": 4.37, "DD-r²SCAN": 4.98, "HISS": 5.11, "r²SCAN": 4.03}, "doubts_on_the_cross_section": "In HSE06 the capture releases over three times its relaxation energy, where one vibration gives far too little, and other routes usually take over.", "direct_multiphonon_cross_section_at_300_K_cm²": {"HSE06": "under 1e-24", "DD-r²SCAN": "under 1e-24", "HISS": "under 1e-24", "r²SCAN": "under 1e-24"}, "in_HSE06": {"coupling_eV_per_u½Å": 0.005, "coupling_taken_at": "Ag_Al(-1)", "Sommerfeld_factor_at_300_K": 1.0}}, "hole_capture": {"reaction": "Ag_Al(-1) + h⁺ → Ag_Al(0)", "centre": "attractive", "energy_released_eV": {"HSE06": 1.72, "DD-r²SCAN": 2.2, "HISS": 2.06, "r²SCAN": 1.34}, "barrier_rests_on_an_extended_curve_in": "HSE06, DD-r²SCAN, HISS and r²SCAN", "Marcus's_barrier_eV": {"HSE06": 0.71, "DD-r²SCAN": 1.28, "HISS": 1.0, "r²SCAN": 0.39}, "emitted_light_eV": {"HSE06": 1.22, "DD-r²SCAN": 1.67, "HISS": 1.51, "r²SCAN": 0.88}, "its_width_at_0_K_eV": {"HSE06": 0.45, "DD-r²SCAN": 0.46, "HISS": 0.47, "r²SCAN": 0.43}, "absorbed_light_that_frees_the_carrier_eV": {"HSE06": 2.24, "DD-r²SCAN": 2.75, "HISS": 2.64, "r²SCAN": 1.83}, "doubts_on_the_cross_section": "In HSE06 the capture releases over three times its relaxation energy, where one vibration gives far too little, and other routes usually take over. The coupling along the line is very weak, as it is where symmetry forbids it, so other vibrations, or a band just past the edge, may carry the capture. An attractive centre often captures much faster through its hydrogen-like states.", "direct_multiphonon_cross_section_at_300_K_cm²": {"HSE06": 1.2e-21, "DD-r²SCAN": 1.6e-24, "HISS": 3e-23, "r²SCAN": 7.2e-20}, "its_range_among_the_hybrids_in_decades": 2.9, "in_HSE06": {"coupling_eV_per_u½Å": 0.0008, "coupling_taken_at": "Ag_Al(0)", "Sommerfeld_factor_at_300_K": 16.0, "coefficient_at_300_K_cm³_per_s": 1.1e-14, "cross_section_cm²": {"150 K": 1.3e-21, "450 K": 1.9e-21}, "its_activation_energy_near_300_K_eV": 0.02}}, "agreement_between_methods": {"the_level_lies": {"in the gap's lower half": "HSE06, DD-r²SCAN, HISS and r²SCAN"}, "the_lower_barrier_on_the_curves_is": {"the hole's": "HSE06, DD-r²SCAN, HISS and r²SCAN"}, "the_electron's_capture_is": {"inverted": "HSE06, DD-r²SCAN, HISS and r²SCAN"}, "the_hole's_capture_is": {"inverted": "HSE06, DD-r²SCAN, HISS and r²SCAN"}, "range_of_λ_among_the_hybrids_as_percent_of_its_mean": 9}, "atoms_in_HSE06": {"orbital_that_takes_the_carrier": "By Löwdin's projections at x = 0.5 and one k-point, which can make like atoms differ, it has 32% on N3 (mostly p), 24% on N2 (mostly p) and 21% on Ag1 (mostly d), and 2% on the half of the atoms that is furthest from the defect.", "bonds_and_near_distances_that_change_most_Å_from_0_to_-1": ["N2–N3 3.47 → 3.59", "N3–Al4 1.876 → 1.813", "N2–Al3 1.871 → 1.814", "N1–Ag1 2.128 → 2.181", "N2–Ag1 2.129 → 2.181", "Al2–N3 1.890 → 1.840", "Al1–N2 1.885 → 1.842"], "columns": "atom | place at x = 0, in Å from the defect's middle | move to x = 1, in Å | moments at x = 0 and 1, in μB | Bader charges likewise", "nearest_atoms": ["Ag1 | 0.00 0.00 0.00 | -0.02 -0.05 0.04 | 0.50 0.33 | 0.66 0.56", "N1 | -0.03 2.04 -0.62 | 0.01 0.00 0.01 | 0.07 0.06 | -2.24 -2.27", "N2 | 1.72 -1.10 -0.61 | 0.06 0.00 -0.01 | 0.30 0.06 | -2.04 -2.27", "N3 | -1.75 -1.08 -0.61 | -0.07 -0.01 -0.01 | 0.37 0.05 | -1.98 -2.27", "N4 | -0.02 -0.07 2.16 | 0.00 0.01 0.02 | 0.36 0.32 | -1.99 -2.03", "Al1 | 1.55 -0.97 -2.48 | 0.01 0.01 0.04 | 0.02 0.01 | 2.48 2.48", "Al2 | -1.58 -0.97 -2.49 | -0.01 0.00 0.05 | 0.02 0.01 | 2.48 2.48", "Al3 | 3.12 -0.05 0.06 | 0.00 -0.01 -0.01 | 0.02 0.00 | 2.48 2.48", "Al4 | -3.16 -0.04 0.06 | 0.01 -0.03 -0.02 | 0.02 0.00 | 2.48 2.48"]}, "curves_in_HSE06": {"columns": "x | Q in u½Å | the cell's energy in eV above its own minimum, of Ag_Al(0) | of Ag_Al(-1). Brackets mark a point that the curve leaves out, as one charge's electrons are changing their state there or before it, and a dash one that wasn't obtained.", "points": ["-3.00 | -3.02 | 2.593 | –", "-2.19 | -2.20 | 1.395 | –", "-1.42 | -1.43 | 0.596 | –", "-0.68 | -0.68 | 0.139 | (0.895)", "0.00 | 0.00 | 0.000 | 0.327", "0.25 | 0.25 | 0.018 | 0.185", "0.50 | 0.50 | 0.074 | 0.082", "0.75 | 0.75 | 0.168 | 0.021", "1.00 | 1.01 | 0.300 | 0.000", "1.65 | 1.66 | (0.725) | 0.143", "2.33 | 2.34 | – | 0.605", "3.01 | 3.03 | – | 1.406", "3.72 | 3.74 | – | 2.607"]}, "host_crystal": {"primitive_cell_Å": ["3.1071 0.0000 0.0000", "-1.5536 2.6908 0.0000", "0.0000 0.0000 4.9789"], "supercell_matrix": [[-4, 0, 0], [1, -2, 2], [2, 5, 0]], "nearest_image_Å": 12.4, "means_over_directions_in_r²SCAN": {"optical_permittivity": 4.24, "static_permittivity": 8.23, "mean_longitudinal_optical_phonon_meV": 113}, "masses_of_one_band_and_valley_in_HSE06": {"electron": {"density_of_states": 0.3, "harmonic_mean": 0.3}, "hole": {"density_of_states": 1.6, "harmonic_mean": 0.64}}}, "run_times": ["HSE06 relaxation and search for lower electronic states in our DFT code, 2 runs (160 atoms): 182 to 395 s each on 32 vCPUs (AMD EPYC).", "HSE06 relaxation and search for lower electronic states in our DFT code (160 atoms): 23 s on one H100.", "HSE06 in our DFT code: both charges' relaxations, the points of both curves, and the searches for lower electronic states (160 atoms): 195 s on one H100.", "HSE06 relaxation of the perfect supercell, and band edges in the primitive cell, in our DFT code (160 atoms): 16 s on one H200.", "HSE06 electron–phonon couplings with the band edges in our DFT code (160 atoms): 119 s on one H100.", "DD-r²SCAN in our DFT code: both charges' relaxations, the points of both curves, and the searches for lower electronic states (160 atoms): 213 s on one H100.", "DD-r²SCAN relaxation of the perfect supercell, and band edges in the primitive cell, in our DFT code (160 atoms): 17 s on one H200.", "HISS in our DFT code: both charges' relaxations, the points of both curves, and the searches for lower electronic states (160 atoms): 201 s on one H100.", "HISS relaxation of the perfect supercell, and band edges in the primitive cell, in our DFT code (160 atoms): 34 s on one H200.", "r²SCAN in our DFT code: both charges' relaxations, the points of both curves, and the searches for lower electronic states (160 atoms): 458 s on 32 vCPUs (AMD EPYC).", "r²SCAN relaxation of the perfect supercell, and band edges in the primitive cell, in our DFT code (160 atoms): 12 s on one H200."]}